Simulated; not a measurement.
{"formula": "Hf3Si", "space_group": "Pm-3m", "property": "electric field gradients and quadrupole couplings", "method": {"name": "r²SCAN", "program": "dft", "known_error": "In our tests on 74 crystals, 83 quadrupole couplings of various elements lay typically 10% from the measured ones, and within 25% four times in five, though small ones can be far off."}, "notes": ["The gradients are for atoms at rest. Vzz is the tensor's principal value of largest size. A coupling is the size of eQVzz/h, for the isotope's tabulated quadrupole moment Q (Stone, IAEA, INDC(NDS)-0833, 2021).", "Spin–orbit coupling is left out, which can move the gradients at and beside Hf. In our tests it moved some heavy elements' by next to nothing, and Bi's in Bi₂Se₃ by over half."], "caution": "The crystal's structure or ground state is in some doubt; see the notes after the results.", "structure": {"cell": {"a": 4.253}, "sites": [["Hf", "3c", 0, 0.5, 0.5], ["Si", "1a", 0, 0, 0]], "relaxed_in": "r²SCAN", "starting_structure": "a guess, made by putting other elements into a known structure and scaling its cell"}, "values": {"sites": {"Hf": {"Vzz_1e21_V_per_m2": -20.5, "asymmetry": 0.0, "Vzz_axis": "along ⟨100⟩", "isotope": "177Hf", "quadrupole_coupling_size_MHz": 1670, "highest_NQR_line_MHz": 358}, "Si": {"Vzz_1e21_V_per_m2": 0.0}}}, "ground_state": {"method": "r²SCAN", "program": "dft", "energy_above_hull_meV_per_atom": 307, "magnetic_order": "none"}, "notes_on_the_results": {"notes": ["Among the atoms of Hf, Vzz lies along 3 different directions.", "The remaining notes are on the crystal's structure and ground state.", "Another structure of this formula, one built by analogy with a form of Hf₃Ge, in space group P4_2/n, lies 268 meV per atom below the crystal."]}, "run_times": {"this_property": ["r²SCAN single point with electric field gradients, 2 runs (4 atoms): 15 s (5,324 k-points) and 29 s (13,500 k-points) on 4 vCPUs (AMD EPYC)."]}}